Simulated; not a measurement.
{"formula": "CuAlGeS4", "space_group": "I-4", "property": "point defect", "of": {"defect": "Cr on Cu's site"}, "method": {"name": "HSE06 supercell at one k-point, with the atoms held where r²SCAN left them after a search in PBEsol, and corrected for its size", "program": "VASP 6.6.1, with our DFT code for the band gap and the permittivities, and pydefect 0.10.1 for the correction", "known_error": "Twelve levels of V to Ni in five semiconductors, none an oxide or halide, lay 0.2 eV too near the valence band on average and up to 0.75."}, "notes": ["Charges from +5 to −3 were calculated, in a supercell of 56 atoms whose images lie 10.7 Å apart. There, at one mean-value k-point, away from Γ, VASP relaxed 52 defect structures with PBEsol, and then, with r²SCAN, the best at each charge that the defect held. A relaxation stops, often at its first step in the second functional, once it is predicted to gain under 4 meV more in the first or 8 meV in the second, and that gain is counted. One that runs out of steps may have up to 50 meV left. The size correction (after Kumagai and Oba) uses a static permittivity of 7.8 to 9.2 by axis.", "Where Cr has a partly filled d or f shell, its levels are less sure, since its structures and spins come from semilocal functionals, and a hybrid too can misplace such a shell.", "Only the nearest neighbours are listed, so longer bonds may be left out.", "The remaining notes are on the crystal's structure and ground state.", "r²SCAN puts Cu's and Ag's filled d levels too high, so such a compound's gap is typically 0.6 to 1.1 eV too narrow, and can close."], "caution": "Some of these results are doubtful; see the notes after them.", "values": {"host_band_gap_eV": 2.97, "stable_charges": [1, 0, -1], "further_charges_may_be_stable": true, "transition_levels": [{"charges": "+1/0", "above_valence_band_eV": 1.46, "below_conduction_band_eV": 1.51}, {"charges": "0/-1", "above_valence_band_eV": 2.93, "below_conduction_band_eV": 0.05}]}, "structure": {"cell": {"a": 5.338, "c": 10.031}, "sites": [["Cu", "2a", 0, 0, 0], ["Al", "2b", 0, 0, 0.5], ["Ge", "2c", 0, 0.5, 0.25], ["S", "8g", 0.2452, 0.2498, 0.3719]], "relaxed_in": "r²SCAN", "starting_structure": "a calculated one, made by putting other elements into a structure from the Materials Project or the Crystallography Open Database and relaxing it with the learned potential PET-OMat"}, "ground_state": {"method": "r²SCAN", "program": "our DFT code", "energy_above_hull_meV_per_atom": 0, "magnetic_order": "none"}, "notes_on_the_results": {"notes": ["VASP then ran HSE06 on eight of the defect's structures and on the perfect cell, with the atoms held. Those are the states that were stable in r²SCAN or might become so, with any other spin that lay lowest in PBEsol but that neither of the two could hold, and the hybrid hasn't tested any other charge. The valence-band top is the perfect cell's highest level, moved by r²SCAN's step from its k-point to the true top, and the gap of 3.0 eV is HSE06's by our DFT code.", "The study in r²SCAN has these doubts. At a charge of −3, but for the move of the conduction-band bottom to HSE06's, electrons are bound hardly more deeply than in the perfect crystal, if at all, and may lie on the host. So that charge isn't counted. Whether a charge more negative than −1 is stable isn't known, since that turns on an energy that this method can't give. The hybrid ran only on its structures, so a level beside a charge of −3 isn't settled here either.", "As the Fermi level rises through the gap, the defect's charge goes from +1 to 0, then −1. (+1/0) lies 1.46 eV above the valence-band top and 1.51 eV below the conduction-band bottom. (0/−1) lies 2.93 eV above the valence-band top and 0.05 eV below the conduction-band bottom.", "Counting from the valence-band top, the study from r²SCAN's energies, in the same gap, has (+1/0) at 1.40 eV; (0/−1) at 2.79 eV; (−1/−3) at 2.96 eV. Not all of that study's levels are settled.", "At a charge of +1, with four unpaired electrons and 95% of the atoms' spin on one Cr, it has 4 S at 2.38 Å, where Cu had 4 S at 2.30 Å. At a charge of 0, with five unpaired electrons and 93% of the atoms' spin on one Cr, it has 4 S at 2.41 Å, where Cu had 4 S at 2.30 Å. At a charge of −1, with four unpaired electrons and 82% of the atoms' spin on one Cr, it has 4 S at 2.36 to 2.42 Å, where Cu had 4 S at 2.30 Å.", "At a charge of +3 the run of a structure that isn't among the stable ones in r²SCAN didn't finish soundly, and is left out.", "These further numbers aren't settled. A state at a charge of +5 isn't counted, since a carrier is held only weakly or loosely, and a distortion that wasn't calculated might trap it. If it is counted, then by HSE06's own states, at +5, +2, +1, 0, −1, −2 and −3, the uncounted state at a charge of +5 misses being stable by 1.78 eV. The energy of so spread a hole depends on the cell. At its one k-point, the perfect crystal's highest filled level lies 0.04 eV below the valence-band top, and the hole gains up to 0.11 eV by exchange with itself.", "The level (0/−1) lies so near the conduction-band bottom that the charge −1 may not be stable. In the study in r²SCAN, the last electron at a charge of −1 is bound hardly more deeply, if at all, than one that traps itself in the perfect crystal, which gains perhaps 0.16 eV with its self-interaction avoided. So it may belong or pass to the host, and that charge may not be stable. HSE06 often makes so wide a gap too narrow, by a few tenths of an eV or, in the widest, by over 2 eV, so levels may lie further from one edge or both than is given, and one just inside the true gap may be missed."]}, "run_times": {"this_property": ["Our DFT code, r²SCAN single point (7 atoms, 75 k-points): 5 s on 4 vCPUs (AMD EPYC).", "Our DFT code, HSE06 single point with band energies (7 atoms, 75 k-points, bands at 5 k-points): 46 s on 16 vCPUs (AMD EPYC).", "Our DFT code, r²SCAN single point with band energies (7 atoms, 128 k-points, bands at 4 k-points): 8 s on 4 vCPUs (Intel Xeon).", "Our DFT code, r²SCAN DFPT Γ-point phonons, permittivity and Born charges with their ground state (7 atoms, 5×5×5 k-mesh, further k-points of its own for the field's response): 20 s on 16 vCPUs (AMD EPYC).", "pydefect, finite-size charge corrections, 63 runs: 1 to 3 s each on 4 vCPUs (AMD EPYC), summing to 2.3 min.", "Its runs, timed or not, include those on the perfect crystal, and the semilocal search for the defect's structures."]}}